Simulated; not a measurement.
{"formula": "Ca2V(PO4)(P2O7)", "space_group": "P2_1/c", "property": "band gap and magnetic moments under pressure", "method": {"name": "r²SCAN+U (U = 1 eV on V), from cells of slightly less and more volume with the shape and atoms relaxed, at 0 K", "program": "dft", "known_error": "In our tests of r²SCAN on nine mostly stiff crystals without moments, the gap's dE/d ln V was on average 1.0 eV from the measured one and its dE/dP 7 meV per GPa, though a soft crystal's error per GPa can be many times that, and those tests say nothing of a magnet's slopes."}, "notes": ["The remaining notes are on the crystal's structure and ground state.", "In our tests on oxides, the gap in r²SCAN with a U missed measured ones by 0.5 eV on average, and was about as often too wide as too narrow.", "r²SCAN+U can choose the wrong magnetic order, or give one to a crystal that really has none."], "caution": "Some of these results are doubtful; see the notes after them.", "structure": {"cell": {"a": 6.407, "b": 6.64, "c": 19.055, "beta": 99.13}, "sites": [["Ca", "4e", 0.1664, 0.1469, 0.0779], ["Ca", "4e", 0.1678, 0.0089, 0.7716], ["V", "4e", 0.446, 0.6457, 0.1225], ["P", "4e", 0.0716, 0.1573, 0.4112], ["P", "4e", 0.3156, 0.5085, 0.7264], ["P", "4e", 0.3292, 0.7031, 0.9509], ["O", "4e", 0.027, 0.1714, 0.9584], ["O", "4e", 0.1314, 0.558, 0.126], ["O", "4e", 0.1743, 0.6652, 0.7523], ["O", "4e", 0.1844, 0.1786, 0.2036], ["O", "4e", 0.1914, 0.5076, 0.9651], ["O", "4e", 0.1894, 0.6603, 0.4019], ["O", "4e", 0.226, 0.2082, 0.3603], ["O", "4e", 0.4093, 0.7206, 0.5256], ["O", "4e", 0.4057, 0.5785, 0.6586], ["O", "4e", 0.4811, 0.1272, 0.5829], ["O", "4e", 0.4844, 0.5381, 0.2193]], "relaxed_in": "r²SCAN+U (U = 1 eV on V)", "starting_structure": "a measured one from the Crystallography Open Database"}, "values": {"gap_slope_with_pressure_meV_per_GPa": -0.1, "gap_slope_with_log_volume_eV": 0.0, "least_direct_gap_slope_with_log_volume_eV": 0.0, "log_moment_slope_with_log_volume": 0.06, "hydrostatic_bulk_modulus_GPa": 83.4}, "ground_state": {"method": "r²SCAN+U", "program": "dft", "energy_above_hull_meV_per_atom": 0, "band_gap_eV": 1.79, "magnetic_order": "ferromagnetic", "kind_of_order_is_decided_in_this_method": false}, "notes_on_the_results": {"notes": ["With 2% less and more volume (steps of 0.02 in ln V), and the shape and atoms relaxed, in the same magnetic order, the pressure changes by +1.81 and −1.52 GPa, which is a bulk modulus of 83.4 GPa. Each 1% of volume changes a by 0.20%, b by 0.52% and c by 0.28%, and the angles too.", "The r²SCAN+U gap changes by +1 meV when squeezed and by +1 meV when stretched, so dE/d ln V is 0.00 eV and dE/dP is −0.1 meV per GPa. The two sides differ, so that slope is rough.", "The gap stays direct, so the least direct gap has nearly the same slope.", "The integral of the spin density's size, which is 0.13 μB per atom, changes by −0.12% when squeezed and by +0.12% when stretched, so d ln m/d ln V is 0.06. The net moment doesn't change.", "A slope of under 1 eV in the volume is within the method's error, so even its sign is unsure.", "The remaining notes are on the crystal's structure and ground state.", "The magnetic order is undecided, since the lowest states are too close to rank with confidence."]}, "run_times": {"this_property": ["r²SCAN+U relaxation in a fixed cell, 7 runs (68 atoms, 48 k-points, spin-polarised): from 3.4 min (5 steps) to 5.4 min (7 steps) on 16 vCPUs (AMD EPYC), summing to 31 min.", "r²SCAN+U single point with band energies, 3 runs (68 atoms, 48 k-points, bands at 36 k-points, spin-polarised): 1.8 to 2.0 min each on 16 vCPUs (AMD EPYC), summing to 5.6 min.", "Together these used 9.7 vCPU-hours."]}}